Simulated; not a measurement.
{"formula": "ReOF4", "space_group": "C2/c", "property": "infrared spectrum", "method": {"name": "r²SCAN+rVV10, from the harmonic vibrations at Γ and the Born charges, with those charges from Berry phases, and with the electronic permittivity in HSE06", "program": "dft", "known_error": "In our tests of r²SCAN on 200 measured infrared and Raman lines of 41 crystals, half of the frequencies were within 1.6% and nine in ten within 7%, soft ones worst, but no intensity was compared with a measurement; none of those tests was on a magnet."}, "notes": ["In our tests HSE06's electronic permittivity was 5% below the measured one in MnO, and 7 to 25% below PBEsol+U's in four oxides.", "By symmetry, the optical modes are 36Ag + 36Bg, seen in Raman spectra alone; and 35Au + 34Bu, seen in infrared spectra alone.", "Only a few kinds of bond are examined in naming a mode's motion, so it may also stretch others.", "The lines are at their harmonic, transverse frequencies. Stability away from Γ wasn't calculated. Intensities are areas, averaged over directions and for a mole of the formula as it's written. A relative one has the largest as 100, and is null where symmetry forbids the line. Brackets give the direction of the field that is absorbed. Only the main shares of the kinetic energy are given.", "The values leave out spin–orbit coupling.", "The remaining notes are on the crystal's structure and ground state.", "Without a U, the gap in r²SCAN+rVV10 of a compound with moments on an open d shell can be several times too narrow.", "With spin–orbit coupling a gap in r²SCAN+rVV10 is usually too narrow, so it needn't be nearer the real one than the gap without.", "The magnetic orders were compared without spin–orbit coupling, which is strong on Re, and can change which is lowest.", "r²SCAN+rVV10 can choose the wrong magnetic order, or give one to a crystal that really has none."], "caution": "The crystal's structure or ground state is in some doubt; see the notes after the results.", "structure": {"cell": {"a": 18.203, "b": 5.491, "c": 14.286, "beta": 113.59}, "sites": [["Re", "8f", 0.1102, 0.0867, 0.181], ["Re", "8f", 0.136, 0.4126, 0.8921], ["O", "8f", 0.1309, 0.1284, 0.6152], ["O", "8f", 0.1772, 0.375, 0.4782], ["F", "8f", 0.0015, 0.1453, 0.1084], ["F", "8f", 0.0373, 0.3544, 0.8973], ["F", "8f", 0.0794, 0.3862, 0.2739], ["F", "8f", 0.0794, 0.1123, 0.7715], ["F", "8f", 0.1306, 0.3662, 0.1231], ["F", "8f", 0.1724, 0.1302, 0.9676], ["F", "8f", 0.2096, 0.3591, 0.834], ["F", "8f", 0.2051, 0.1409, 0.2941]], "relaxed_in": "r²SCAN+rVV10", "starting_structure": "a measured one from the Crystallography Open Database"}, "values": {"infrared_active_lines": 69, "strongest_line_cm-1": 662, "its_intensity_km_per_mol": 191, "total_intensity_km_per_mol": 1225, "highest_polar_longitudinal_frequency_cm-1": 1132, "lines": [{"frequency_cm-1": 26, "symmetry": "Ag", "relative_intensity": null, "raman_active": true, "kinetic_energy": "Re 64%, F 32%", "motion": "shifts ReO groups"}, {"frequency_cm-1": 26, "symmetry": "Bg", "relative_intensity": null, "raman_active": true, "kinetic_energy": "Re 63%, F 31%", "motion": "shifts ReO groups"}, {"frequency_cm-1": 34, "symmetry": "Bg", "relative_intensity": null, "raman_active": true, "kinetic_energy": "Re 65%, F 29%", "motion": "shifts ReO groups"}, {"frequency_cm-1": 37, "symmetry": "Bu (⊥ b)", "relative_intensity": 0, "raman_active": false, "kinetic_energy": "Re 54%, F 38%", "motion": "shifts ReO groups"}, {"frequency_cm-1": 38, "symmetry": "Ag", "relative_intensity": null, "raman_active": true, "kinetic_energy": "Re 69%, F 25%", "motion": "shifts ReO groups"}, {"frequency_cm-1": 41, "symmetry": "Au (∥ b)", "relative_intensity": 0, "raman_active": false, "kinetic_energy": "Re 60%, F 29%", "motion": "shifts ReO groups"}, {"frequency_cm-1": 44, "symmetry": "Bu (⊥ b)", "relative_intensity": 0, "raman_active": false, "kinetic_energy": "Re 60%, F 30%", "motion": "shifts ReO groups"}, {"frequency_cm-1": 45, "symmetry": "Bg", "relative_intensity": null, "raman_active": true, "kinetic_energy": "Re 67%, F 27%", "motion": "shifts ReO groups"}, {"frequency_cm-1": 45, "symmetry": "Au (∥ b)", "relative_intensity": 0, "raman_active": false, "kinetic_energy": "Re 63%, F 28%", "motion": "shifts ReO groups"}, {"frequency_cm-1": 48, "symmetry": "Ag", "relative_intensity": null, "raman_active": true, "kinetic_energy": "Re 58%, F 30%", "motion": "shifts ReO groups"}, {"frequency_cm-1": 56, "symmetry": "Au (∥ b)", "relative_intensity": 0, "raman_active": false, "kinetic_energy": "Re 55%, F 38%", "motion": "shifts ReO groups"}, {"frequency_cm-1": 58, "symmetry": "Bg", "relative_intensity": null, "raman_active": true, "kinetic_energy": "Re 54%, F 37%", "motion": "shifts ReO groups"}, {"frequency_cm-1": 62, "symmetry": "Bu (⊥ b)", "relative_intensity": 0, "raman_active": false, "kinetic_energy": "F 68%, O 19%"}, {"frequency_cm-1": 63, "symmetry": "Bg", "relative_intensity": null, "raman_active": true, "kinetic_energy": "F 58%, O 25%, Re 17%"}, {"frequency_cm-1": 66, "symmetry": "Au (∥ b)", "relative_intensity": 0, "raman_active": false, "kinetic_energy": "F 68%, Re 23%"}, {"frequency_cm-1": 67, "symmetry": "Ag", "relative_intensity": null, "raman_active": true, "kinetic_energy": "Re 49%, F 38%", "motion": "shifts ReO groups"}, {"frequency_cm-1": 68, "symmetry": "Bu (⊥ b)", "relative_intensity": 0, "raman_active": false, "kinetic_energy": "Re 55%, F 29%, O 16%", "motion": "shifts ReO groups"}, {"frequency_cm-1": 72, "symmetry": "Au (∥ b)", "relative_intensity": 0, "raman_active": false, "kinetic_energy": "Re 41%, F 38%, O 21%"}, {"frequency_cm-1": 76, "symmetry": "Ag", "relative_intensity": null, "raman_active": true, "kinetic_energy": "Re 57%, F 27%, O 16%", "motion": "shifts ReO groups"}, {"frequency_cm-1": 77, "symmetry": "Bg", "relative_intensity": null, "raman_active": true, "kinetic_energy": "Re 53%, F 33%", "motion": "shifts ReO groups"}, {"frequency_cm-1": 79, "symmetry": "Ag", "relative_intensity": null, "raman_active": true, "kinetic_energy": "F 52%, Re 29%, O 19%"}, {"frequency_cm-1": 79, "symmetry": "Au (∥ b)", "relative_intensity": 0, "raman_active": false, "kinetic_energy": "Re 59%, F 25%, O 16%", "motion": "shifts ReO groups"}, {"frequency_cm-1": 85, "symmetry": "Bg", "relative_intensity": null, "raman_active": true, "kinetic_energy": "Re 49%, F 44%"}, {"frequency_cm-1": 86, "symmetry": "Ag", "relative_intensity": null, "raman_active": true, "kinetic_energy": "F 53%, Re 43%"}, {"frequency_cm-1": 86, "symmetry": "Bu (⊥ b)", "relative_intensity": 0, "raman_active": false, "kinetic_energy": "Re 47%, F 39%", "motion": "shifts ReO groups"}, {"frequency_cm-1": 102, "symmetry": "Bu (⊥ b)", "relative_intensity": 1, "raman_active": false, "kinetic_energy": "F 80%"}, {"frequency_cm-1": 102, "symmetry": "Bg", "relative_intensity": null, "raman_active": true, "kinetic_energy": "F 74%"}, {"frequency_cm-1": 105, "symmetry": "Ag", "relative_intensity": null, "raman_active": true, "kinetic_energy": "F 74%, O 16%"}, {"frequency_cm-1": 108, "symmetry": "Au (∥ b)", "relative_intensity": 0, "raman_active": false, "kinetic_energy": "F 80%, O 17%"}, {"frequency_cm-1": 123, "symmetry": "Au (∥ b)", "relative_intensity": 10, "raman_active": false, "kinetic_energy": "F 64%, Re 24%"}, {"frequency_cm-1": 125, "symmetry": "Ag", "relative_intensity": null, "raman_active": true, "kinetic_energy": "F 61%, Re 24%, O 16%"}, {"frequency_cm-1": 126, "symmetry": "Bu (⊥ b)", "relative_intensity": 0, "raman_active": false, "kinetic_energy": "F 69%, Re 26%"}, {"frequency_cm-1": 129, "symmetry": "Bg", "relative_intensity": null, "raman_active": true, "kinetic_energy": "F 79%, Re 20%"}, {"frequency_cm-1": 134, "symmetry": "Au (∥ b)", "relative_intensity": 0, "raman_active": false, "kinetic_energy": "F 79%"}, {"frequency_cm-1": 137, "symmetry": "Bg", "relative_intensity": null, "raman_active": true, "kinetic_energy": "F 65%, O 25%"}, {"frequency_cm-1": 137, "symmetry": "Bu (⊥ b)", "relative_intensity": 1, "raman_active": false, "kinetic_energy": "F 70%, O 25%"}, {"frequency_cm-1": 137, "symmetry": "Ag", "relative_intensity": null, "raman_active": true, "kinetic_energy": "F 79%"}, {"frequency_cm-1": 144, "symmetry": "Bu (⊥ b)", "relative_intensity": 0, "raman_active": false, "kinetic_energy": "F 75%"}, {"frequency_cm-1": 148, "symmetry": "Bg", "relative_intensity": null, "raman_active": true, "kinetic_energy": "F 72%, O 18%"}, {"frequency_cm-1": 149, "symmetry": "Au (∥ b)", "relative_intensity": 0, "raman_active": false, "kinetic_energy": "F 68%, O 20%"}, {"frequency_cm-1": 154, "symmetry": "Ag", "relative_intensity": null, "raman_active": true, "kinetic_energy": "F 60%, O 31%"}, {"frequency_cm-1": 156, "symmetry": "Bu (⊥ b)", "relative_intensity": 4, "raman_active": false, "kinetic_energy": "F 58%, O 30%"}, {"frequency_cm-1": 160, "symmetry": "Ag", "relative_intensity": null, "raman_active": true, "kinetic_energy": "F 78%, O 16%"}, {"frequency_cm-1": 163, "symmetry": "Bg", "relative_intensity": null, "raman_active": true, "kinetic_energy": "F 61%, O 29%"}, {"frequency_cm-1": 165, "symmetry": "Au (∥ b)", "relative_intensity": 0, "raman_active": false, "kinetic_energy": "F 59%, O 29%"}, {"frequency_cm-1": 177, "symmetry": "Ag", "relative_intensity": null, "raman_active": true, "kinetic_energy": "F 93%"}, {"frequency_cm-1": 181, "symmetry": "Au (∥ b)", "relative_intensity": 1, "raman_active": false, "kinetic_energy": "F 96%"}, {"frequency_cm-1": 188, "symmetry": "Bu (⊥ b)", "relative_intensity": 3, "raman_active": false, "kinetic_energy": "F 95%"}, {"frequency_cm-1": 189, "symmetry": "Bg", "relative_intensity": null, "raman_active": true, "kinetic_energy": "F 89%"}, {"frequency_cm-1": 190, "symmetry": "Bu (⊥ b)", "relative_intensity": 2, "raman_active": false, "kinetic_energy": "F 85%"}, {"frequency_cm-1": 191, "symmetry": "Bg", "relative_intensity": null, "raman_active": true, "kinetic_energy": "F 87%"}, {"frequency_cm-1": 192, "symmetry": "Au (∥ b)", "relative_intensity": 24, "raman_active": false, "kinetic_energy": "F 85%"}, {"frequency_cm-1": 197, "symmetry": "Ag", "relative_intensity": null, "raman_active": true, "kinetic_energy": "F 85%"}, {"frequency_cm-1": 204, "symmetry": "Bg", "relative_intensity": null, "raman_active": true, "kinetic_energy": "F 96%"}, {"frequency_cm-1": 208, "symmetry": "Bu (⊥ b)", "relative_intensity": 0, "raman_active": false, "kinetic_energy": "F 97%"}, {"frequency_cm-1": 208, "symmetry": "Ag", "relative_intensity": null, "raman_active": true, "kinetic_energy": "F 92%"}, {"frequency_cm-1": 209, "symmetry": "Au (∥ b)", "relative_intensity": 8, "raman_active": false, "kinetic_energy": "F 94%"}, {"frequency_cm-1": 224, "symmetry": "Bg", "relative_intensity": null, "raman_active": true, "kinetic_energy": "F 86%"}, {"frequency_cm-1": 225, "symmetry": "Ag", "relative_intensity": null, "raman_active": true, "kinetic_energy": "F 85%"}, {"frequency_cm-1": 228, "symmetry": "Au (∥ b)", "relative_intensity": 4, "raman_active": false, "kinetic_energy": "F 85%"}, {"frequency_cm-1": 232, "symmetry": "Bu (⊥ b)", "relative_intensity": 6, "raman_active": false, "kinetic_energy": "F 86%"}, {"frequency_cm-1": 232, "symmetry": "Bu (⊥ b)", "relative_intensity": 2, "raman_active": false, "kinetic_energy": "F 85%"}, {"frequency_cm-1": 236, "symmetry": "Au (∥ b)", "relative_intensity": 0, "raman_active": false, "kinetic_energy": "F 83%"}, {"frequency_cm-1": 238, "symmetry": "Ag", "relative_intensity": null, "raman_active": true, "kinetic_energy": "F 82%"}, {"frequency_cm-1": 239, "symmetry": "Bg", "relative_intensity": null, "raman_active": true, "kinetic_energy": "F 79%, O 19%"}, {"frequency_cm-1": 241, "symmetry": "Bu (⊥ b)", "relative_intensity": 0, "raman_active": false, "kinetic_energy": "F 81%, O 17%"}, {"frequency_cm-1": 243, "symmetry": "Bg", "relative_intensity": null, "raman_active": true, "kinetic_energy": "F 87%"}, {"frequency_cm-1": 243, "symmetry": "Ag", "relative_intensity": null, "raman_active": true, "kinetic_energy": "F 84%"}, {"frequency_cm-1": 245, "symmetry": "Au (∥ b)", "relative_intensity": 0, "raman_active": false, "kinetic_energy": "F 81%, O 16%"}, {"frequency_cm-1": 256, "symmetry": "Bu (⊥ b)", "relative_intensity": 1, "raman_active": false, "kinetic_energy": "F 84%"}, {"frequency_cm-1": 258, "symmetry": "Au (∥ b)", "relative_intensity": 0, "raman_active": false, "kinetic_energy": "F 91%"}, {"frequency_cm-1": 262, "symmetry": "Bg", "relative_intensity": null, "raman_active": true, "kinetic_energy": "F 85%"}, {"frequency_cm-1": 266, "symmetry": "Ag", "relative_intensity": null, "raman_active": true, "kinetic_energy": "F 91%"}, {"frequency_cm-1": 272, "symmetry": "Bu (⊥ b)", "relative_intensity": 6, "raman_active": false, "kinetic_energy": "F 56%, O 31%"}, {"frequency_cm-1": 276, "symmetry": "Bg", "relative_intensity": null, "raman_active": true, "kinetic_energy": "F 64%, O 29%"}, {"frequency_cm-1": 278, "symmetry": "Bu (⊥ b)", "relative_intensity": 4, "raman_active": false, "kinetic_energy": "F 78%"}, {"frequency_cm-1": 278, "symmetry": "Au (∥ b)", "relative_intensity": 0, "raman_active": false, "kinetic_energy": "F 49%, O 43%"}, {"frequency_cm-1": 279, "symmetry": "Ag", "relative_intensity": null, "raman_active": true, "kinetic_energy": "F 52%, O 38%"}, {"frequency_cm-1": 281, "symmetry": "Bu (⊥ b)", "relative_intensity": 2, "raman_active": false, "kinetic_energy": "F 60%, O 35%"}, {"frequency_cm-1": 281, "symmetry": "Bg", "relative_intensity": null, "raman_active": true, "kinetic_energy": "F 80%"}, {"frequency_cm-1": 283, "symmetry": "Au (∥ b)", "relative_intensity": 0, "raman_active": false, "kinetic_energy": "F 58%, O 33%"}, {"frequency_cm-1": 285, "symmetry": "Ag", "relative_intensity": null, "raman_active": true, "kinetic_energy": "F 89%"}, {"frequency_cm-1": 288, "symmetry": "Au (∥ b)", "relative_intensity": 0, "raman_active": false, "kinetic_energy": "F 88%"}, {"frequency_cm-1": 290, "symmetry": "Bg", "relative_intensity": null, "raman_active": true, "kinetic_energy": "F 59%, O 31%"}, {"frequency_cm-1": 293, "symmetry": "Ag", "relative_intensity": null, "raman_active": true, "kinetic_energy": "F 49%, O 43%"}, {"frequency_cm-1": 305, "symmetry": "Bu (⊥ b)", "relative_intensity": 7, "raman_active": false, "kinetic_energy": "F 46%, O 40%"}, {"frequency_cm-1": 307, "symmetry": "Au (∥ b)", "relative_intensity": 2, "raman_active": false, "kinetic_energy": "O 53%, F 33%", "motion": "turns ReO groups"}, {"frequency_cm-1": 308, "symmetry": "Ag", "relative_intensity": null, "raman_active": true, "kinetic_energy": "O 50%, F 38%", "motion": "turns ReO groups"}, {"frequency_cm-1": 310, "symmetry": "Bg", "relative_intensity": null, "raman_active": true, "kinetic_energy": "O 48%, F 40%", "motion": "turns ReO groups"}, {"frequency_cm-1": 313, "symmetry": "Bu (⊥ b)", "relative_intensity": 4, "raman_active": false, "kinetic_energy": "O 47%, F 44%", "motion": "turns ReO groups"}, {"frequency_cm-1": 315, "symmetry": "Au (∥ b)", "relative_intensity": 0, "raman_active": false, "kinetic_energy": "O 49%, F 44%", "motion": "turns ReO groups"}, {"frequency_cm-1": 316, "symmetry": "Ag", "relative_intensity": null, "raman_active": true, "kinetic_energy": "O 49%, F 43%", "motion": "turns ReO groups"}, {"frequency_cm-1": 318, "symmetry": "Bg", "relative_intensity": null, "raman_active": true, "kinetic_energy": "F 49%, O 43%"}, {"frequency_cm-1": 329, "symmetry": "Bg", "relative_intensity": null, "raman_active": true, "kinetic_energy": "F 79%"}, {"frequency_cm-1": 330, "symmetry": "Bu (⊥ b)", "relative_intensity": 2, "raman_active": false, "kinetic_energy": "F 76%, O 18%"}, {"frequency_cm-1": 332, "symmetry": "Bu (⊥ b)", "relative_intensity": 2, "raman_active": false, "kinetic_energy": "F 85%"}, {"frequency_cm-1": 335, "symmetry": "Bg", "relative_intensity": null, "raman_active": true, "kinetic_energy": "F 80%, O 18%"}, {"frequency_cm-1": 340, "symmetry": "Au (∥ b)", "relative_intensity": 5, "raman_active": false, "kinetic_energy": "F 90%"}, {"frequency_cm-1": 342, "symmetry": "Ag", "relative_intensity": null, "raman_active": true, "kinetic_energy": "F 86%"}, {"frequency_cm-1": 346, "symmetry": "Ag", "relative_intensity": null, "raman_active": true, "kinetic_energy": "F 91%"}, {"frequency_cm-1": 347, "symmetry": "Au (∥ b)", "relative_intensity": 0, "raman_active": false, "kinetic_energy": "F 89%"}, {"frequency_cm-1": 539, "symmetry": "Bg", "relative_intensity": null, "raman_active": true, "kinetic_energy": "F 92%", "motion": "stretches Re–F"}, {"frequency_cm-1": 539, "symmetry": "Bu (⊥ b)", "relative_intensity": 13, "raman_active": false, "kinetic_energy": "F 92%", "motion": "stretches Re–F"}, {"frequency_cm-1": 551, "symmetry": "Au (∥ b)", "relative_intensity": 65, "raman_active": false, "kinetic_energy": "F 92%", "motion": "stretches Re–F"}, {"frequency_cm-1": 551, "symmetry": "Ag", "relative_intensity": null, "raman_active": true, "kinetic_energy": "F 92%", "motion": "stretches Re–F"}, {"frequency_cm-1": 567, "symmetry": "Bu (⊥ b)", "relative_intensity": 72, "raman_active": false, "kinetic_energy": "F 92%", "motion": "stretches Re–F"}, {"frequency_cm-1": 571, "symmetry": "Ag", "relative_intensity": null, "raman_active": true, "kinetic_energy": "F 93%", "motion": "stretches Re–F"}, {"frequency_cm-1": 574, "symmetry": "Au (∥ b)", "relative_intensity": 1, "raman_active": false, "kinetic_energy": "F 94%", "motion": "stretches Re–F"}, {"frequency_cm-1": 587, "symmetry": "Bg", "relative_intensity": null, "raman_active": true, "kinetic_energy": "F 94%", "motion": "stretches Re–F"}, {"frequency_cm-1": 654, "symmetry": "Ag", "relative_intensity": null, "raman_active": true, "kinetic_energy": "F 86%", "motion": "stretches Re–F"}, {"frequency_cm-1": 655, "symmetry": "Au (∥ b)", "relative_intensity": 1, "raman_active": false, "kinetic_energy": "F 86%", "motion": "stretches Re–F"}, {"frequency_cm-1": 658, "symmetry": "Bg", "relative_intensity": null, "raman_active": true, "kinetic_energy": "F 94%", "motion": "stretches Re–F"}, {"frequency_cm-1": 658, "symmetry": "Bu (⊥ b)", "relative_intensity": 33, "raman_active": false, "kinetic_energy": "F 95%", "motion": "stretches Re–F"}, {"frequency_cm-1": 661, "symmetry": "Ag", "relative_intensity": null, "raman_active": true, "kinetic_energy": "F 94%", "motion": "stretches Re–F"}, {"frequency_cm-1": 662, "symmetry": "Bu (⊥ b)", "relative_intensity": 100, "raman_active": false, "kinetic_energy": "F 90%", "motion": "stretches Re–F"}, {"frequency_cm-1": 662, "symmetry": "Bg", "relative_intensity": null, "raman_active": true, "kinetic_energy": "F 88%", "motion": "stretches Re–F"}, {"frequency_cm-1": 664, "symmetry": "Au (∥ b)", "relative_intensity": 16, "raman_active": false, "kinetic_energy": "F 93%", "motion": "stretches Re–F"}, {"frequency_cm-1": 665, "symmetry": "Ag", "relative_intensity": null, "raman_active": true, "kinetic_energy": "F 91%", "motion": "stretches Re–F"}, {"frequency_cm-1": 668, "symmetry": "Au (∥ b)", "relative_intensity": 2, "raman_active": false, "kinetic_energy": "F 91%", "motion": "stretches Re–F"}, {"frequency_cm-1": 673, "symmetry": "Bu (⊥ b)", "relative_intensity": 62, "raman_active": false, "kinetic_energy": "F 85%, Re 15%", "motion": "stretches Re–F"}, {"frequency_cm-1": 678, "symmetry": "Bu (⊥ b)", "relative_intensity": 25, "raman_active": false, "kinetic_energy": "F 87%", "motion": "stretches Re–F"}, {"frequency_cm-1": 680, "symmetry": "Bg", "relative_intensity": null, "raman_active": true, "kinetic_energy": "F 86%", "motion": "stretches Re–F"}, {"frequency_cm-1": 699, "symmetry": "Au (∥ b)", "relative_intensity": 25, "raman_active": false, "kinetic_energy": "F 88%", "motion": "stretches Re–F"}, {"frequency_cm-1": 699, "symmetry": "Bg", "relative_intensity": null, "raman_active": true, "kinetic_energy": "F 84%, Re 16%", "motion": "stretches Re–F"}, {"frequency_cm-1": 700, "symmetry": "Ag", "relative_intensity": null, "raman_active": true, "kinetic_energy": "F 94%", "motion": "stretches Re–F"}, {"frequency_cm-1": 701, "symmetry": "Bg", "relative_intensity": null, "raman_active": true, "kinetic_energy": "F 95%", "motion": "stretches Re–F"}, {"frequency_cm-1": 702, "symmetry": "Bu (⊥ b)", "relative_intensity": 1, "raman_active": false, "kinetic_energy": "F 95%", "motion": "stretches Re–F"}, {"frequency_cm-1": 703, "symmetry": "Ag", "relative_intensity": null, "raman_active": true, "kinetic_energy": "F 86%", "motion": "stretches Re–F"}, {"frequency_cm-1": 705, "symmetry": "Au (∥ b)", "relative_intensity": 35, "raman_active": false, "kinetic_energy": "F 89%", "motion": "stretches Re–F"}, {"frequency_cm-1": 706, "symmetry": "Bu (⊥ b)", "relative_intensity": 0, "raman_active": false, "kinetic_energy": "F 95%", "motion": "stretches Re–F"}, {"frequency_cm-1": 706, "symmetry": "Bg", "relative_intensity": null, "raman_active": true, "kinetic_energy": "F 96%", "motion": "stretches Re–F"}, {"frequency_cm-1": 707, "symmetry": "Au (∥ b)", "relative_intensity": 1, "raman_active": false, "kinetic_energy": "F 96%", "motion": "stretches Re–F"}, {"frequency_cm-1": 707, "symmetry": "Ag", "relative_intensity": null, "raman_active": true, "kinetic_energy": "F 92%", "motion": "stretches Re–F"}, {"frequency_cm-1": 1115, "symmetry": "Bu (⊥ b)", "relative_intensity": 35, "raman_active": false, "kinetic_energy": "O 92%", "motion": "stretches Re–O"}, {"frequency_cm-1": 1117, "symmetry": "Ag", "relative_intensity": null, "raman_active": true, "kinetic_energy": "O 92%", "motion": "stretches Re–O"}, {"frequency_cm-1": 1119, "symmetry": "Bg", "relative_intensity": null, "raman_active": true, "kinetic_energy": "O 92%", "motion": "stretches Re–O"}, {"frequency_cm-1": 1122, "symmetry": "Au (∥ b)", "relative_intensity": 42, "raman_active": false, "kinetic_energy": "O 92%", "motion": "stretches Re–O"}, {"frequency_cm-1": 1124, "symmetry": "Au (∥ b)", "relative_intensity": 0, "raman_active": false, "kinetic_energy": "O 92%", "motion": "stretches Re–O"}, {"frequency_cm-1": 1125, "symmetry": "Bu (⊥ b)", "relative_intensity": 6, "raman_active": false, "kinetic_energy": "O 92%", "motion": "stretches Re–O"}, {"frequency_cm-1": 1127, "symmetry": "Ag", "relative_intensity": null, "raman_active": true, "kinetic_energy": "O 92%", "motion": "stretches Re–O"}, {"frequency_cm-1": 1128, "symmetry": "Bg", "relative_intensity": null, "raman_active": true, "kinetic_energy": "O 92%", "motion": "stretches Re–O"}]}, "ground_state": {"method": "r²SCAN+rVV10", "program": "dft", "energy_above_hull_meV_per_atom": 0, "magnetic_order": "antiferromagnetic", "kind_of_order_is_decided_in_this_method": false}, "notes_on_the_results": {"notes": ["The Born charges, as means over directions and each element's atoms, are 4.28 for Re, −0.70 for O and −0.90 for F. A line's dipole needn't follow from the mean Born charges, since their principal values run from −1.49 to −0.28 for O and from −2.46 to −0.35 for F.", "The remaining notes are on the crystal's structure and ground state.", "Its volume ends 8% smaller than in the measured structure from which it began. The calculation leaves out thermal and zero-point expansion.", "The magnetic order is undecided, since the lowest states are too close to rank with confidence.", "The ground state's band edges weren't searched for again with spin–orbit coupling, so its gap with that may be too wide."]}, "run_times": {"this_property": ["r²SCAN+rVV10 finite-difference Γ-point phonons with their ground state (48 atoms, 30 k-points, spin-polarised): 2.5 h on 16 vCPUs (Intel Xeon).", "r²SCAN+rVV10 single point with Berry-phase polarisation, 73 runs (48 atoms, 6×6×6 k-mesh, spin-polarised): 3.6 to 12 min each on 16 vCPUs, summing to 10 h.", "HSE06 single point (48 atoms, 12 k-points, spin-polarised): 4.5 min on 16 vCPUs (Intel Xeon).", "HSE06 DFPT permittivity and Born charges with their ground state (48 atoms, 12 k-points, further k-points of its own for the field's response, spin-polarised): 41 min on 32 vCPUs (Intel Xeon).", "Together these used 224 vCPU-hours."]}}